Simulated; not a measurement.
{"formula": "Rb3PdH5", "space_group": "P4/mbm", "property": "point defect", "of": {"defect": "interstitial Pd"}, "method": {"name": "DD-RSH-CAM supercell at one k-point, with the atoms held where r²SCAN left them after a search in PBEsol, and corrected for its size", "program": "VASP 6.6.1, with our DFT code for the band gap and the permittivities, and pydefect 0.10.1 for the correction"}, "notes": ["Charges from +4 to −2 were calculated, in a supercell of 54 atoms whose images lie 9.8 Å apart. There, at one mean-value k-point, away from Γ, VASP relaxed 17 defect structures with PBEsol, and then, with r²SCAN, the best at each charge that the defect held. A relaxation stops, often at its first step in the second functional, once it is predicted to gain under 4 meV more in the first or 8 meV in the second, and that gain is counted. One that runs out of steps may have up to 50 meV left. The size correction (after Kumagai and Oba) uses a static permittivity of 7.9 to 8.9 by axis.", "Only its likeliest places were calculated, so a lower one may have been missed.", "The remaining notes are on the crystal's structure and ground state.", "The gap in r²SCAN is typically 20 to 30% too narrow, by our tests."], "caution": "Some of these results are doubtful; see the notes after them.", "values": {"stable_charges": null, "transition_levels": null}, "structure": {"cell": {"a": 7.727, "c": 6.024}, "sites": [["Rb", "2a", 0, 0, 0], ["Rb", "4h", 0.1841, 0.6841, 0.5], ["Pd", "2d", 0, 0.5, 0], ["H", "2b", 0, 0, 0.5], ["H", "8k", 0.3922, 0.8922, 0.1911]], "relaxed_in": "r²SCAN", "starting_structure": "a measured one, of the deuterated compound, from the Crystallography Open Database"}, "ground_state": {"method": "r²SCAN", "program": "our DFT code", "energy_above_hull_meV_per_atom": 0, "magnetic_order": "none"}, "notes_on_the_results": {"notes": ["VASP then ran DD-RSH-CAM on seven of the defect's structures and on the perfect cell, with the atoms held. Those are the states that were stable in r²SCAN or might become so, with any other spin that lay lowest in PBEsol but that neither of the two could hold, and the hybrid hasn't tested any other charge. The valence-band top is the perfect cell's highest level, moved by r²SCAN's step from its k-point to the true top, and the gap of 5.4 eV is DD-RSH-CAM's by our DFT code. DD-RSH-CAM's share of exact exchange falls from 100% at short range to 33% at long range, which is the inverse of the crystal's electronic permittivity, and is half way between at 0.4 Å. Where a band edge is made of d levels whose shell isn't full, DD-RSH-CAM's gap can be far too wide: by 1 to 3 eV in the monoxides from MnO to NiO (Liu et al., 2020, J. Phys.: Condens. Matter 32, 015502). In our tests it is 0.7 eV too wide in TiO₂, whose shell is empty, and in LiCoO₂, whose cobalt has no moment, it is 6.5 eV where HSE06 gives 4.2.", "Its levels in DD-RSH-CAM aren't settled, since not every run finished soundly.", "Counting from the valence-band top, the study from r²SCAN's energies, in HSE06's gap of 3.8 eV, has (+2/+1) at 0.46 eV; (+1/0) at 0.89 eV; (0/−1) at 3.54 eV; (−1/−2) at 3.70 eV. That puts (+2/+1) 3.35 eV, (+1/0) 2.91 eV, (0/−1) 0.26 eV and (−1/−2) 0.10 eV below HSE06's conduction-band bottom. Not all of that study's levels are settled.", "These further numbers aren't settled. By DD-RSH-CAM's own states, at +2, +1, 0, −1 and −2, (+2/+1) lies 1.42 eV above the valence-band top, (+1/0) lies 2.15 eV above the valence-band top, (0/−1) lies 0.53 eV below the conduction-band bottom and (−1/−2) lies 0.43 eV below the conduction-band bottom."], "on_the_method": {"known_error": "This sort of defect wasn't checked systematically, but donors' levels deeper than 0.1 eV were 0.4 eV from measured ones on average, and anion vacancies' 0.2 eV."}}, "run_times": {"this_property": ["Our DFT code, r²SCAN DFPT permittivity and Born charges with their ground state (18 atoms, 36 k-points, further k-points of its own for the field's response): 11 s on 16 vCPUs (AMD EPYC).", "Our DFT code, RPA@r²SCAN dielectric matrix at one q-point with its ground state (18 atoms, 2 k-points, 1,500 empty bands, 150 eV screening cutoff): 26 s on 16 vCPUs (AMD EPYC).", "Our DFT code, DD-RSH-CAM single point (18 atoms, 3×3×3 k-mesh): 57 s on 16 vCPUs (Intel Xeon).", "Our DFT code, DD-RSH-CAM's screened stand-in single point with band energies (18 atoms, 3×3×3 k-mesh, bands at 2 k-points): 72 s on 16 vCPUs (Intel Xeon).", "Our DFT code, r²SCAN single point (18 atoms, 36 k-points): 14 s on 4 vCPUs (Intel Xeon).", "Our DFT code, HSE06 single point with band energies (18 atoms, 3×3×3 k-mesh, bands at 2 k-points): 23 s on 16 vCPUs (AMD EPYC).", "Our DFT code, r²SCAN single point with band energies (18 atoms, 54 k-points, bands at 4 k-points): 17 s on 4 vCPUs (Intel Xeon).", "Our DFT code, r²SCAN DFPT Γ-point phonons, permittivity and Born charges with their ground state (18 atoms, 36 k-points, further k-points of its own for the field's response): 17 s on 16 vCPUs (AMD EPYC).", "pydefect, finite-size charge corrections, 25 runs: 2 s each on 4 vCPUs (AMD EPYC), summing to 50 s.", "Its runs, timed or not, include those on the perfect crystal, and the semilocal search for the defect's structures."]}}